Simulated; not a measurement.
{"material": "amorphous Ga₁₉S₈₁", "family": "infrared chalcogenide glasses", "design": {"base": "S", "second": "Ga", "second_percent": 19, "third": null, "third_percent": 0, "fourth": null, "fourth_percent": 0}, "nominal_atomic_percent": {"Ga": 19.0, "S": 81.0}, "method": "One cell of this glass. A learned potential (a NEP) made a melt of about 100 atoms at 1400 K. The DFT code then cooled it on r²SCAN+rVV10's own forces, from 1200 to 300 K at 14 K/ps under 0.3 GPa, at Γ, with large-core PAW datasets, a cutoff of 300 eV, a smearing of 0.15 eV, steps of 7 fs and a loose convergence of the electrons. It then relaxed the atoms and the volume at 0 K, with its usual datasets. One cell's values scatter about the glass's. The load was chosen to bring six trial glasses near their measured densities when a learned potential cooled them. So fast a quench leaves more disorder than a real glass has, and the composition may really crystallise or unmix. The DFT code calculated the cells in r²SCAN+rVV10 at Γ, without spin. A cell counts as relaxed if no force is over 0.15 eV/Å. A learned potential proposes how the ions follow a strain or a field, and directions in which it slides are pinned. That can leave one cell's modulus a fifth too high. The moduli are Voigt's averages, an upper bound. Neighbours are counted within 0.4 Å of the sum of their covalent radii but not across four-membered rings, and their means are over the atoms. The mean bond length averages each kind of bond's median. The formation energy is from the elements' crystals, in the same build and at the same cutoff but on their own k-meshes, with no correction. The electrons' responses are plain r²SCAN's. ε∞ and the Born charges are by perturbation theory, on a shifted 2×2×2 mesh. The spectrum is the DFT code's, of independent electrons on a 2×2×2 mesh, with the empty bands raised by HSE06's shift. Tauc's line is fitted where α is 100,000 to 400,000 per cm. The index is at 1550 nm, from that spectrum alone. The index leaves out the defects' absorption, below the Tauc gap or under 0.25 eV in r²SCAN. From that cut up to the foot of the range of Tauc's fit, or to 0.2 eV above the cut if that is higher, ε₂ is capped by a curve of Tauc's form, (1 − cut/E)², which is scaled to meet the spectrum there, so that ε₂ falls to zero with no step. That shape is a choice. The cut, and the share of ε₂ that the cap keeps, are the whole glass's. A nearly gapless cell's index can be a fifth from the others'.", "check_against_measurements": "None of these values has been checked against measurements.", "atoms_in_the_cell": {"Ga": 18, "S": 79}, "density_g_per_cm3": 2.477, "youngs_modulus_gpa": null, "mean_coordination": 2.577, "mean_bond_length_angstrom": 2.21, "formation_energy_ev_per_atom": -0.27, "static_dielectric_constant": 5.876, "refractive_index": 2.088, "tauc_gap_ev": 2.626, "bulk_modulus_gpa": null, "shear_modulus_gpa": null, "electronic_dielectric_constant": 4.503, "hse06_gap_between_levels_at_gamma_ev": 2.606, "failures": [], "structure_relaxed_by_dft": {"cubic_cell_side_angstrom": 13.643, "positions_angstrom": {"Ga": [[4.06, 9.061, 9.502], [7.571, 11.819, 9.586], [3.613, 12.174, 11.318], [5.941, 10.562, 6.892], [0.793, 4.08, 8.787], [2.609, 0.926, 9.398], [8.104, 4.067, 3.16], [9.254, 1.772, 5.013], [10.329, 4.02, 7.901], [9.872, 0.576, 8.683], [1.374, 11.049, 8.567], [13.358, 13.571, 10.294], [11.728, 5.769, 10.524], [11.283, 11.329, 9.545], [9.371, 11.013, 7.18], [13.498, 6.743, 7.102], [11.591, 2.926, 11.186], [10.869, 5.388, 4.986]], "S": [[0.91, 13.216, 8.324], [11.275, 10.709, 1.361], [12.935, 9.998, 8.397], [11.033, 12.603, 7.6], [6.326, 12.097, 2.497], [11.564, 2.689, 13.39], [13.433, 8.401, 5.581], [6.553, 8.898, 5.511], [0.357, 9.693, 13.248], [5.648, 13.221, 0.847], [9.705, 5.849, 6.838], [6.101, 3.262, 10.025], [11.891, 1.507, 9.473], [2.583, 2.846, 1.071], [4.036, 11.83, 6.614], [13.48, 4.31, 10.894], [13.037, 4.872, 5.748], [4.225, 7.179, 10.7], [2.36, 10.325, 10.427], [1.958, 10.68, 3.115], [3.379, 8.58, 7.327], [7.143, 6.423, 9.316], [12.265, 12.013, 11.39], [10.274, 3.461, 3.849], [9.824, 13.373, 4.287], [7.212, 5.739, 4.413], [7.478, 12.271, 7.134], [4.596, 3.062, 0.725], [12.574, 3.474, 7.272], [4.559, 9.25, 1.802], [8.195, 2.917, 13.51], [3.494, 13.63, 3.626], [1.56, 6.114, 8.324], [5.387, 5.609, 3.549], [2.586, 10.346, 6.662], [9.349, 10.175, 9.413], [2.123, 13.241, 12.696], [4.456, 3.871, 4.59], [3.58, 9.431, 3.587], [6.422, 10.14, 1.973], [8.168, 9.726, 4.533], [9.808, 1.728, 0.284], [4.509, 13.541, 9.838], [1.188, 2.273, 4.51], [1.359, 1.081, 11.457], [9.972, 4.293, 10.178], [11.519, 6.824, 12.469], [0.568, 5.452, 0.778], [6.08, 4.782, 8.649], [13.308, 7.185, 3.91], [6.903, 11.423, 12.049], [5.945, 2.995, 5.493], [9.04, 8.561, 0.142], [1.526, 6.578, 12.99], [9.009, 2.205, 7.285], [9.741, 10.496, 13.568], [9.566, 7.544, 12.126], [12.884, 0.134, 2.848], [1.953, 4.587, 2.024], [4.834, 4.463, 12.892], [4.35, 3.57, 11.098], [8.471, 0.126, 10.313], [2.513, 2.781, 8.234], [9.865, 9.46, 5.697], [12.577, 9.22, 1.155], [7.123, 2.012, 3.923], [11.878, 13.305, 4.576], [8.198, 4.643, 1.0], [7.098, 13.36, 13.147], [1.964, 0.476, 4.927], [6.229, 7.022, 11.072], [11.711, 7.238, 8.727], [13.44, 2.075, 2.881], [2.622, 12.37, 2.227], [1.858, 8.465, 0.167], [5.047, 10.756, 12.414], [11.307, 6.965, 3.438], [6.103, 9.958, 9.095], [12.899, 8.552, 9.909]]}}, "notes_on_the_results": {"why_null": "Values of youngs_modulus_gpa, bulk_modulus_gpa and shear_modulus_gpa that aren't known to be sound are left out."}, "run_times": ["melt and quench on a learned NEP in LAMMPS, and an anneal on PET-MAD-S 1.6, of which only 4 hot melts are used here, 6 runs (97 to 104 atoms): 1,184 to 1,416 s each on 4 vCPUs (AMD EPYC).", "r²SCAN+rVV10 dynamics in the DFT code, for one of a quench's four stages, 16 runs (97 to 104 atoms): 266 to 400 s each on one H100.", "r²SCAN+rVV10 relaxation, 4 runs (97 to 104 atoms): 71 to 143 s each on 8 vCPUs (Intel Xeon).", "r²SCAN optical spectrum and HSE06 levels in the DFT code, 4 runs (97 to 104 atoms): 50 to 192 s each on 16 vCPUs (AMD EPYC, Intel Xeon).", "r²SCAN+rVV10 elastic constants in the DFT code, with the ions' moves proposed by the learned potential PET-MAD-S 1.6, 4 runs (97 to 104 atoms): 216 to 247 s each on 16 vCPUs (AMD EPYC, Intel Xeon).", "r²SCAN response to a field in the DFT code, 4 runs (97 to 104 atoms): 14 to 18 s each on one H100.", "r²SCAN+rVV10 force constants in the DFT code, along moves proposed by the learned potential PET-MAD-S 1.6, 4 runs (97 to 104 atoms): 141 to 255 s each on 16 vCPUs (AMD EPYC, Intel Xeon)."]}